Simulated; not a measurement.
{"formula": "Ni3Te2Se4", "space_group": "C2/m", "property": "orbital make-up of the electronic states", "method": {"name": "r²SCAN, with Löwdin's projections of the states", "program": "our DFT code", "known_error": "In our tests on 61 crystals, our DFT code and VASP agreed within 0.05 eV on a centre and 1 point on a share nine times in ten, but another choice of orbitals often changes a share by 10 to 60% of itself, and typically moves a centre by 0.1 eV, or by 0.3 for an early metal's d and 0.7 for a metal's p."}, "notes": ["Our DFT code projects the states on free atoms' orbitals, made orthogonal by Löwdin's method, and our own script averages over energy, so counts and shares are approximate.", "A shell's centre is the mean energy of the middle 80% of its filled states, over all its element's atoms, and its marks are the means around their 10% and 90% points. Its count includes its share of the bonds, so a formally empty shell has one too.", "Energies are from the Fermi level, and states are counted down to −12 eV, or −17 for Te 5s, Te 5p and Se 4p. A shell may have gaps between its marks, so its centre is a mean and needn't be a level. Weight in a distant band can pull a mark far out, and the centre too.", "Densities of states are of both spins, and are converged to about 5%, except beside narrow peaks and in dips. Those at the Fermi level are averaged over about 0.1 eV, so beside a steep edge they take in its tail.", "The rest of the states lies in shells that aren't named, such as most elements' outer s, or in no orbital, as between the atoms. Most metals' empty p shells aren't projected on, so their neighbours' counts and shares take in part of that weight.", "These states are calculated without spin–orbit coupling, which would split Se 4p and Te 5p.", "The remaining notes are on the crystal's structure and ground state.", "Without a U, r²SCAN can turn an insulating sulfide or selenide with moments into a metal, as r²SCAN did GaV₄S₈ in our tests, though most such metals had no gap in HSE06 either.", "r²SCAN can give a metal moments that are too large, or that the real one lacks, and can choose the wrong order."], "structure": {"cell": {"a": 18.99, "b": 3.717, "c": 4.999, "beta": 89.78}, "sites": [["Ni", "2a", 0, 0, 0], ["Ni", "4i", 0.3468, 0, 0.4716], ["Te", "4i", 0.2117, 0, 0.2526], ["Se", "4i", 0.1185, 0, 0.8097], ["Se", "4i", 0.4609, 0, 0.695]], "relaxed_in": "r²SCAN", "starting_structure": "a calculated one from the Open Quantum Materials Database"}, "values": {"filled_shells": {"Ni 3d": {"electrons_per_atom": 8.7, "centre_eV": -2.56, "lower_mark_eV": -4.3, "upper_mark_eV": -1.3}, "Te 5s": {"electrons_per_atom": 1.9, "centre_eV": -11.87, "lower_mark_eV": -13.7, "upper_mark_eV": -6.9}, "Te 5p": {"electrons_per_atom": 4.0, "centre_eV": -3.92, "lower_mark_eV": -6.9, "upper_mark_eV": -1.3}, "Se 4p": {"electrons_per_atom": 4.4, "centre_eV": -4.01, "lower_mark_eV": -6.5, "upper_mark_eV": -1.1}}, "states_at_the_fermi_level_per_eV_per_atom": 0.35, "mean_states_per_eV_per_atom_in_ranges_from_the_fermi_level": {"−1.5 to 0 eV": 0.51, "−0.3 to 0 eV": 0.36, "0 to 0.3 eV": 0.41, "0 to 1.5 eV": 0.57}, "shares_at_the_fermi_level_percent": {"Se 4p": 41, "Ni 3d": 37, "Te 5p": 15, "Te 5s": 1, "the rest": 5}, "states_at_the_fermi_level_per_eV_per_atom_of_its_element": {"Ni 3d": 0.38, "Te 5s": 0.021, "Te 5p": 0.24, "Se 4p": 0.32}}, "ground_state": {"method": "r²SCAN", "program": "our DFT code", "energy_above_hull_meV_per_atom": 24, "magnetic_order": "antiferromagnetic"}, "notes_on_the_results": {"notes": ["Within 1.5 eV of the Fermi level the density of states, per eV and atom and averaged over about 0.1 eV, is highest (0.83) at the lower end of that range. Within 1.5 eV of the Fermi level it is lowest (0.34) at −0.25 eV."]}, "run_times": {"this_property": ["Our DFT code, r²SCAN single point with density of states (18 atoms, 400 k-points, 2,268-point k-mesh for the density of states, spin-polarised): 8.0 min on 16 vCPUs (AMD EPYC)."]}}